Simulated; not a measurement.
{"reaction": "GaMe2(OH) → GaMe(OH) + Me", "what": "Loss of Me from hydroxodimethylgallium as a radical, in the gas", "ligands": {"Me": "methyl", "OH": "hydroxo"}, "about": "Each species is calculated as one uncharged molecule in vacuum, in its lowest form found, whatever its form in a real solid, liquid or vapour. Molecules are chosen to fill series, and some have never been made.", "series": ["Loss of Me from MMe2(OH) as a radical, in the gas", "Loss of X from Ga(OH)X2 as a radical, in the gas", "Loss of Me from GaMe2Z as a radical, in the gas", "Loss of Me from GaMeₙ(OH)₃₋ₙ as a radical, in the gas"], "method": {"program": "The DFT code, in Gaussian basis sets, with all electrons and scalar relativity (X2C).", "structures": "Shapes, conformers and spins were searched with the learned potential OrbMol-v2. The lowest few of each spin were then relaxed in PBE0-D3(BJ), which also gave the harmonic vibrations. That used x2c-TZVPPall on C and H, and the energies' basis on other atoms.", "energies": "Single points on those structures, each with a search for lower electronic states, in x2c-TZVPPall (quadruple zeta from K on) with added diffuse functions, and with no counterpoise correction. Open shells are unrestricted, and so is a singlet where that lowers it. Each species has the spin that is lowest in ωB97M-V, which is the main method. ωB97M(2) is a double hybrid.", "CCSD(T)": "On restricted Hartree–Fock orbitals, in x2c-TZVPPall, plus MP2's change on going to x2c-QZVPPall with added diffuse functions. Hf to Hg instead have cc-pwCVTZ-PP and cc-pwCVQZ-PP, with core potentials. The valence is correlated, with any shells just under it, and the rest is frozen. It isn't extrapolated to a complete basis.", "thermal_terms": "An ideal gas at 1 bar, of rigid rotors with PBE0-D3(BJ)'s unscaled harmonic vibrations. The entropy of modes under about 100 cm⁻¹ is damped by Grimme's formula. Only one conformer counts, so entropies and free energies of floppy molecules are rough. All the methods share these terms, and the spin–orbit shift.", "charges_and_bond_orders": "Intrinsic charges and spin populations come from the DFT code's own form of intrinsic atomic orbitals, and bond orders are Wiberg–Mayer indices in similar orbitals.", "spin_orbit_coupling": "Only degenerate radicals' first-order lowering is counted, from their PBE0 orbitals, or for a free atom from the DFT code's built-in PBE atom."}, "check_against_measurements": "This reaction counts as unchecked, as the check had too few cases like it. On 36 measured main-group bond enthalpies (nearly all to H, halogens or alkyls, and none of them to Ga or In), ωB97M-V is off by a mean of 10 kJ/mol (3.1%), and passes the marks that were set beforehand.", "check_of_the_search": "Of 139 random reactions that were searched again, with 2.5 times the effort and other random starts, 0 of 263 species and 2 of 32 saddles came out over 4 kJ/mol lower. The largest fall in a barrier was 41 kJ/mol (13%). The reaction enthalpies moved by a mean of 0.1 kJ/mol (0.04%). That leaves out 1 whose repeat hadn't ended.", "products_less_reactants": {"enthalpy_at_298_K_kJ_per_mol": {"ωB97M-V": 311.4, "PBE0-D3(BJ)": 301.7, "r²SCAN-D4": 285.6, "ωB97M(2)": 315.7, "CCSD(T)": 314.9}, "agreement": "The 5 values agree on its sign. They span 30 kJ/mol, or 10% of ωB97M-V's.", "its_parts_kJ_per_mol": {"ωB97M-V electronic energy": 325.6, "spin–orbit shift": 0.0, "PBE0-D3(BJ) zero-point energy": -18.6, "heating to 298 K": 4.4}, "PBE0-D3(BJ)_entropy_at_298_K_J_per_mol_K": 153, "ωB97M-V_Gibbs_energy_at_1_bar_kJ_per_mol": {"298 K": 266, "500 K": 233, "700 K": 201}, "D3(BJ)_dispersion's_part_of_PBE0's_value_kJ_per_mol": 4.5}, "the_broken_bond_in_PBE0-D3(BJ)": {"ligand": "Me", "distances_Å": {"Ga–C": 1.954}, "bond_order": 0.86, "relaxed_force_constant_N_per_m": 234, "ligand's_intrinsic_charge_e": -0.31, "ligand's_Bader_charge_e": -0.41, "electronic_energy_to_part_the_unrelaxed_fragments_kJ_per_mol": 352, "their_relaxation_afterwards_kJ_per_mol": {"the rest": -2, "the ligand": -35}}, "ceilings_on_the_rate": {"method": "A rough ceiling, as no path was searched: the equilibrium constant, times the rate at which the two products would rejoin if every collision of hard spheres 5 Å across did so, and at most kT/h. A barrier to rejoining, a change of spin or the need to line up makes the real rate lower, perhaps by powers of ten. It's the forward rate alone, in the high-pressure limit, so a small molecule at a reactor's pressure can be far slower, and a surface far faster. The rates aren't checked against measurements, and an error of 10 kJ/mol changes one 8-fold at 300 °C. The methods share their entropies, whose error can be tenfold too, and isn't in the spread.", "200 °C": {"log10_of_the_rate_per_s": {"ωB97M-V": -16.2, "PBE0-D3(BJ)": -15.2, "r²SCAN-D4": -13.4, "ωB97M(2)": -16.7, "CCSD(T)": -16.6}, "spread_across_methods_in_powers_of_ten": 3.3, "in_ωB97M-V": {"set_by": "the products' parting", "ΔH_kJ_per_mol": 311, "log10_of_the_prefactor_of_exp(−ΔH/RT)_per_s": 18.2}}, "300 °C": {"log10_of_the_rate_per_s": {"ωB97M-V": -10.2, "PBE0-D3(BJ)": -9.3, "r²SCAN-D4": -7.9, "ωB97M(2)": -10.6, "CCSD(T)": -10.5}, "spread_across_methods_in_powers_of_ten": 2.7, "in_ωB97M-V": {"set_by": "the products' parting", "ΔH_kJ_per_mol": 311, "log10_of_the_prefactor_of_exp(−ΔH/RT)_per_s": 18.1}}, "400 °C": {"log10_of_the_rate_per_s": {"ωB97M-V": -6.0, "PBE0-D3(BJ)": -5.3, "r²SCAN-D4": -4.0, "ωB97M(2)": -6.3, "CCSD(T)": -6.3}, "spread_across_methods_in_powers_of_ten": 2.3, "in_ωB97M-V": {"set_by": "the products' parting", "ΔH_kJ_per_mol": 310, "log10_of_the_prefactor_of_exp(−ΔH/RT)_per_s": 18.1}}}, "species": [{"species": "GaMe2(OH)", "name": "hydroxodimethylgallium", "formula": "C2H7GaO", "spin": "singlet", "starts_relaxed": {"by the learned potential": 24, "by DFT, until clearly higher": 1}, "in_PBE0-D3(BJ)": {"bonds_to_the_centre": [{"ligand": "Me", "count": 1, "distances_Å": {"Ga–C": 1.944}, "bond_order": 0.88, "relaxed_force_constant_N_per_m": 244, "ligand's_intrinsic_charge_e": -0.29}, {"ligand": "Me", "count": 1, "distances_Å": {"Ga–C": 1.954}, "bond_order": 0.86, "relaxed_force_constant_N_per_m": 234, "ligand's_intrinsic_charge_e": -0.31}, {"ligand": "OH", "count": 1, "distances_Å": {"Ga–O": 1.796}, "bond_order": 0.87, "relaxed_force_constant_N_per_m": 343, "ligand's_intrinsic_charge_e": -0.46}], "angles_degrees": {"C–Ga–C": [131], "C–Ga–O": [112, 117]}, "centre's_charge_e": {"intrinsic": 1.06, "Bader": 1.47}, "dipole_moment_D": 1.89, "highest_filled_level_eV": -7.75, "orbital_gap_eV": 7.25, "zero_point_energy_kJ_per_mol": 223.3, "entropy_at_298_K_J_per_mol_K": 359, "strongest_harmonic_infrared_bands_[cm⁻¹,km/mol]": [[403, 86], [609, 46], [668, 102], [777, 53], [831, 102]], "atoms_Å": "Ga 0.000 0.000 0.000; C 0.017 -1.740 0.866; H 1.021 -2.158 0.943; H -0.617 -2.433 0.313; H -0.399 -1.650 1.872; C 1.455 1.198 -0.515; H 1.291 2.194 -0.100; H 1.487 1.298 -1.603; H 2.424 0.834 -0.175; O -1.669 0.552 -0.367; H -1.722 1.410 -0.788"}}, {"species": "GaMe(OH)", "name": "hydroxo(methyl)gallium", "formula": "CH4GaO", "spin": "doublet", "⟨S²⟩_in_ωB97M-V": 0.754, "starts_relaxed": {"by the learned potential": 32, "by DFT, until clearly higher": 3}, "in_PBE0-D3(BJ)": {"bonds_to_the_centre": [{"ligand": "Me", "count": 1, "distances_Å": {"Ga–C": 1.989}, "bond_order": 0.92, "relaxed_force_constant_N_per_m": 180, "ligand's_intrinsic_charge_e": -0.25}, {"ligand": "OH", "count": 1, "distances_Å": {"Ga–O": 1.8}, "bond_order": 0.94, "relaxed_force_constant_N_per_m": 324, "ligand's_intrinsic_charge_e": -0.44}], "angles_degrees": {"C–Ga–O": [113]}, "centre's_charge_e": {"intrinsic": 0.69, "Bader": 0.97}, "centre's_intrinsic_spin_population": 0.7, "dipole_moment_D": 1.21, "highest_filled_level_eV": -5.57, "orbital_gap_eV": 3.06, "zero_point_energy_kJ_per_mol": 126.6, "entropy_at_298_K_J_per_mol_K": 318, "strongest_harmonic_infrared_bands_[cm⁻¹,km/mol]": [[355, 76], [506, 11], [646, 118], [788, 115], [3920, 71]], "atoms_Å": "Ga 0.000 0.000 0.000; C 0.699 1.432 -1.190; H 1.358 2.061 -0.589; H 1.237 1.005 -2.034; H -0.142 2.020 -1.561; O 0.215 0.365 1.749; H -0.122 -0.293 2.358"}}, {"species": "Me", "name": "methyl radical", "formula": "CH3", "smiles": "[CH3]", "spin": "doublet", "⟨S²⟩_in_ωB97M-V": 0.753}], "run_times": ["search over shapes, conformers and spins, with the learned potential OrbMol-v2, 3 runs (4 to 11 atoms): 14 to 30 s each on 4 vCPUs (AMD EPYC).", "PBE0-D3(BJ) relaxations and vibrations, in the DFT code, 3 runs (4 to 11 atoms): 14 to 127 s each on 4 vCPUs (AMD EPYC, Intel Xeon).", "single points in four functionals, with PBE0's charges and bond orders, in the DFT code, 3 runs (4 to 11 atoms): 15 to 62 s each on 4 vCPUs (AMD EPYC).", "CCSD(T) in a triple-zeta basis, and MP2 in a quadruple-zeta one, in the DFT code (11 atoms): 18 s on 16 vCPUs (AMD EPYC).", "CCSD(T) in a triple-zeta basis, and MP2 in a quadruple-zeta one, in the DFT code (7 atoms): 44 s on 8 vCPUs (AMD EPYC).", "CCSD(T) in a triple-zeta basis, and MP2 in a quadruple-zeta one, in the DFT code (4 atoms): 4 s on 4 vCPUs (AMD EPYC).", "PBE0-D3(BJ) single points of the two unrelaxed fragments, in the DFT code (7 atoms): 10 s on 4 vCPUs (AMD EPYC)."]}